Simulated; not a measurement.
{"material": "amorphous Be₀.₇Ga₀.₃O₁.₁₅ on GaN", "family": "amorphous insulators on GaN and silicon carbide", "design": {"channel": "GaN", "host": "Be", "guest": "Ga", "share": 0.3, "nitrogen": 0}, "what": "one cell of amorphous Be₀.₇Ga₀.₃O₁.₁₅", "formula": "Be46Ga20O76", "method": "Quenched from the melt with the learned potential PET-MAD, which also gave the vibrations, and relaxed with its cell in r²SCAN (our DFT code). The gap with vibrations is from one snapshot, so its difference from the gap at rest is noisy. A gap is at Γ. It passes over one filled level for every 20 anions, and up to as many empty ones that are spread over fewer than ten atoms. The optical permittivity is from r²SCAN in VASP.", "check_against_measurements": {"summary": "Barriers for holes were compared with 18 photoemission values from three groups, mostly of simple oxides on GaN. A change of insulator within one group's values was 0.63 eV off, against 1.03 eV for predicting no change, but among the metal oxides alone it was hardly better than predicting no change. Barriers for electrons failed the same check (1.6 eV off, no better than no change), and oxynitrides, the interface's own dipole and the other properties are unchecked.", "properties": {"barrier for holes": {"bar": "missed, with an error in a change of 0.63 eV, where 0.5 was allowed and predicting no change gives 1.03", "least_change_taken_as_resolved": "0.65 eV"}}, "failed": {"barrier for electrons": "an error in a change of 1.63 eV, against a bar of 0.50 and 1.60 for predicting no change"}}, "known_limit": "Against 12 measured cases on GaN and SiC, ten of this method's conduction edges were within about 0.8 eV, as often high as low. MgO's was about 3 eV too low, and that of an oxide of Al and Ti 1.5 eV too high. So a change in the barrier for electrons between insulators was no better than predicting none.", "caveats": ["By our own rule, a cell is partly crystallised if its cations' strongest Bragg peak is over half a perfect crystal's. Glassy ones have 0.15 to 0.4 of it, and some lie between.", "The hybrid's gaps of these glasses can miss those of real films by about 2 eV either way. Silica's is 9.9 eV against a measured 8.9 (Afanas'ev and Stesmans, 2000), and MgO's barriers on GaN are 2.3 eV for holes and 0.1 for electrons, against a measured 1.2 and 2.8 (Supardan and colleagues, 2019)."], "quench_ps": 15.0, "partly_crystallised": false, "density_g_cm3": 3.38, "optical_permittivity_zz": 2.82, "gap_ev": {"r2scan": 3.93, "hse06": 5.1, "dielectric_dependent_pbe0": 6.91, "dielectric_dependent_pbe0_with_vibrations": 6.44}, "cations": {"Be": {"anions_around": 3.63, "median_bond_angstrom": 1.612}, "Ga": {"anions_around": 4.4, "median_bond_angstrom": 1.871}}, "largest_force_left_ev_angstrom": 0.042, "structure_from_learned_potential": {"lattice_angstrom": [[11.437, 0.0, 0.0], [0.0, 11.437, 0.0], [0.0, 0.0, 11.437]], "sites_fractional": [["Ga", 0.4087, 0.8765, 0.0319], ["O", 0.1756, 0.777, 0.2261], ["O", 0.2545, 0.2205, 0.3356], ["O", 0.6911, 0.4198, 0.772], ["O", 0.3199, 0.8169, 0.4006], ["Be", 0.7991, 0.5303, 0.0127], ["O", 0.0684, 0.5711, 0.9211], ["Be", 0.1546, 0.4192, 0.1014], ["Be", 0.5981, 0.7349, 0.6712], ["O", 0.1545, 0.0721, 0.5226], ["Ga", 0.064, 0.0105, 0.3876], ["O", 0.0616, 0.5379, 0.1446], ["O", 0.922, 0.0216, 0.487], ["Be", 0.0562, 0.0745, 0.8549], ["O", 0.477, 0.0166, 0.3167], ["O", 0.4566, 0.7281, 0.0014], ["O", 0.7209, 0.7932, 0.6633], ["O", 0.3895, 0.009, 0.5019], ["Be", 0.2467, 0.2927, 0.6848], ["Ga", 0.3168, 0.3674, 0.3266], ["O", 0.8181, 0.2149, 0.3873], ["Be", 0.291, 0.045, 0.5876], ["Be", 0.7676, 0.882, 0.7565], ["Ga", 0.4432, 0.6432, 0.8611], ["Be", 0.3478, 0.9715, 0.3728], ["Ga", 0.7415, 0.2987, 0.0292], ["O", 0.9437, 0.3659, 0.2618], ["O", 0.5424, 0.7853, 0.3258], ["Be", 0.1676, 0.7738, 0.0781], ["O", 0.6115, 0.5584, 0.2266], ["O", 0.7561, 0.1668, 0.9341], ["Be", 0.7365, 0.1318, 0.8075], ["Be", 0.6552, 0.5182, 0.3585], ["O", 0.5019, 0.2371, 0.4706], ["Ga", 0.9012, 0.8003, 0.9793], ["O", 0.285, 0.6448, 0.8386], ["Be", 0.3937, 0.4294, 0.9837], ["O", 0.4708, 0.3798, 0.28], ["O", 0.6672, 0.3935, 0.3994], ["Ga", 0.2044, 0.6052, 0.2244], ["O", 0.8576, 0.4094, 0.0389], ["O", 0.3809, 0.6287, 0.248], ["O", 0.8342, 0.9307, 0.0557], ["Ga", 0.3553, 0.8061, 0.5629], ["Ga", 0.0174, 0.5126, 0.7857], ["Be", 0.4733, 0.518, 0.224], ["O", 0.2335, 0.4436, 0.2177], ["O", 0.2655, 0.4033, 0.478], ["Be", 0.1049, 0.2105, 0.9974], ["O", 0.2458, 0.4454, 0.9835], ["O", 0.1197, 0.2916, 0.6426], ["Be", 0.4383, 0.2606, 0.588], ["Be", 0.513, 0.9016, 0.2482], ["O", 0.4955, 0.328, 0.6864], ["O", 0.607, 0.3536, 0.0873], ["O", 0.316, 0.1966, 0.6119], ["O", 0.8197, 0.3734, 0.5733], ["O", 0.4741, 0.4807, 0.8697], ["Ga", 0.8655, 0.0889, 0.0322], ["O", 0.5157, 0.7717, 0.5675], ["Be", 0.5944, 0.4949, 0.0793], ["O", 0.4588, 0.1737, 0.1389], ["Be", 0.7688, 0.328, 0.4562], ["O", 0.747, 0.0095, 0.7486], ["Be", 0.6434, 0.69, 0.2839], ["O", 0.6824, 0.1979, 0.7044], ["Be", 0.2538, 0.8905, 0.1953], ["Be", 0.3855, 0.6385, 0.0936], ["Ga", 0.739, 0.9165, 0.1905], ["Be", 0.234, 0.9947, 0.9623], ["O", 0.9398, 0.7286, 0.5505], ["O", 0.2329, 0.9956, 0.2858], ["O", 0.9047, 0.6016, 0.2919], ["Be", 0.621, 0.5145, 0.8462], ["O", 0.1285, 0.5624, 0.6827], ["O", 0.0754, 0.3039, 0.0916], ["O", 0.9905, 0.1315, 0.7491], ["Be", 0.2432, 0.6212, 0.7159], ["Be", 0.2463, 0.3453, 0.8836], ["O", 0.8628, 0.8092, 0.8259], ["Be", 0.4045, 0.7548, 0.2992], ["Be", 0.8431, 0.6718, 0.1934], ["Be", 0.6988, 0.0811, 0.6405], ["O", 0.6621, 0.6383, 0.419], ["Ga", 0.0117, 0.0537, 0.6153], ["O", 0.159, 0.9888, 0.8474], ["Be", 0.9721, 0.4918, 0.239], ["O", 0.2352, 0.8917, 0.0525], ["Ga", 0.1811, 0.1393, 0.2148], ["Ga", 0.9781, 0.629, 0.4303], ["Be", 0.1692, 0.9199, 0.7318], ["Be", 0.9428, 0.3263, 0.1308], ["Be", 0.5389, 0.0891, 0.2114], ["O", 0.0306, 0.1204, 0.2745], ["O", 0.1399, 0.2561, 0.8705], ["O", 0.0415, 0.76, 0.0347], ["Be", 0.5365, 0.2809, 0.1791], ["O", 0.2477, 0.6537, 0.0621], ["Ga", 0.1843, 0.238, 0.4884], ["O", 0.0271, 0.4929, 0.4953], ["O", 0.1482, 0.6399, 0.3905], ["O", 0.6725, 0.5395, 0.9747], ["O", 0.0516, 0.9008, 0.6611], ["O", 0.59, 0.9619, 0.1481], ["O", 0.9521, 0.3675, 0.7522], ["Ga", 0.1883, 0.5404, 0.5252], ["Be", 0.7569, 0.1692, 0.2671], ["Be", 0.8012, 0.0705, 0.4277], ["O", 0.6174, 0.2003, 0.2687], ["Be", 0.6255, 0.3184, 0.7137], ["Be", 0.014, 0.6194, 0.039], ["Ga", 0.3794, 0.1586, 0.0062], ["O", 0.7489, 0.7607, 0.2231], ["Be", 0.5772, 0.7355, 0.4527], ["Ga", 0.8523, 0.7062, 0.6865], ["O", 0.2832, 0.9159, 0.6605], ["O", 0.8296, 0.2047, 0.142], ["O", 0.5745, 0.6533, 0.7738], ["Be", 0.1797, 0.7798, 0.3661], ["O", 0.2958, 0.6564, 0.5959], ["Be", 0.5679, 0.3057, 0.368], ["O", 0.7782, 0.0287, 0.294], ["O", 0.3835, 0.2937, 0.928], ["O", 0.0099, 0.1052, 0.9776], ["O", 0.2199, 0.1292, 0.055], ["O", 0.3841, 0.0084, 0.9442], ["O", 0.8663, 0.6441, 0.0571], ["O", 0.3927, 0.8555, 0.1937], ["O", 0.4508, 0.5114, 0.0839], ["Be", 0.0225, 0.8353, 0.547], ["Be", 0.2098, 0.5782, 0.9454], ["O", 0.2898, 0.3906, 0.759], ["Ga", 0.5302, 0.0795, 0.4567], ["Ga", 0.9798, 0.3592, 0.5706], ["O", 0.0265, 0.2583, 0.4532], ["O", 0.6794, 0.0523, 0.511], ["O", 0.8678, 0.5617, 0.7383], ["O", 0.08, 0.8549, 0.4257], ["Be", 0.4218, 0.3828, 0.7845], ["Be", 0.9538, 0.2489, 0.3394], ["Be", 0.0477, 0.2621, 0.7654], ["Be", 0.8129, 0.4285, 0.7083]]}, "structure_after_r2scan": {"lattice_angstrom": [[11.476, 0.147, 0.037], [0.147, 11.353, 0.039], [0.037, 0.039, 11.408]], "sites_fractional": [["Ga", 0.4016, 0.8722, 0.0279], ["O", 0.1766, 0.7797, 0.2262], ["O", 0.2511, 0.2214, 0.3344], ["O", 0.6906, 0.4216, 0.7696], ["O", 0.3187, 0.8168, 0.3986], ["Be", 0.8013, 0.5291, 0.0112], ["O", 0.0674, 0.5713, 0.9212], ["Be", 0.1578, 0.4183, 0.1056], ["Be", 0.5963, 0.7343, 0.6711], ["O", 0.1576, 0.0726, 0.5234], ["Ga", 0.0738, 0.0112, 0.3846], ["O", 0.0628, 0.5334, 0.1454], ["O", 0.9252, 0.0167, 0.4896], ["Be", 0.0523, 0.0714, 0.8546], ["O", 0.4736, 0.0187, 0.3148], ["O", 0.4525, 0.7236, 0.9987], ["O", 0.7161, 0.7944, 0.6674], ["O", 0.3886, 0.0068, 0.5007], ["Be", 0.2487, 0.2934, 0.6847], ["Ga", 0.3201, 0.3644, 0.3293], ["O", 0.8176, 0.2126, 0.3903], ["Be", 0.2925, 0.0448, 0.5892], ["Be", 0.7627, 0.8813, 0.7604], ["Ga", 0.4382, 0.6406, 0.8572], ["Be", 0.3451, 0.9766, 0.3707], ["Ga", 0.7453, 0.3002, 0.0281], ["O", 0.9434, 0.3649, 0.2649], ["O", 0.5402, 0.7858, 0.3242], ["Be", 0.1651, 0.7748, 0.0793], ["O", 0.6104, 0.5577, 0.226], ["O", 0.7607, 0.1688, 0.932], ["Be", 0.7417, 0.1347, 0.8049], ["Be", 0.6537, 0.5164, 0.3583], ["O", 0.4999, 0.2344, 0.4709], ["Ga", 0.9006, 0.799, 0.9789], ["O", 0.2807, 0.6451, 0.838], ["Be", 0.395, 0.4276, 0.9838], ["O", 0.4724, 0.3795, 0.2809], ["O", 0.6646, 0.391, 0.4013], ["Ga", 0.2056, 0.6053, 0.2249], ["O", 0.8627, 0.407, 0.0388], ["O", 0.3812, 0.6296, 0.2465], ["O", 0.8346, 0.9307, 0.0561], ["Ga", 0.3538, 0.8044, 0.5609], ["Ga", 0.0156, 0.5143, 0.7859], ["Be", 0.4739, 0.5172, 0.2238], ["O", 0.2372, 0.4427, 0.2193], ["O", 0.2668, 0.4005, 0.48], ["Be", 0.1077, 0.2093, 0.9959], ["O", 0.2461, 0.4442, 0.9858], ["O", 0.1224, 0.2938, 0.6436], ["Be", 0.4392, 0.257, 0.5905], ["Be", 0.5115, 0.9036, 0.2449], ["O", 0.4972, 0.3227, 0.6887], ["O", 0.6101, 0.3531, 0.088], ["O", 0.3189, 0.1934, 0.6164], ["O", 0.8198, 0.3812, 0.571], ["O", 0.4737, 0.4785, 0.8693], ["Ga", 0.8674, 0.088, 0.0329], ["O", 0.5144, 0.7695, 0.5665], ["Be", 0.5948, 0.4939, 0.0776], ["O", 0.46, 0.1768, 0.1374], ["Be", 0.7687, 0.3279, 0.4586], ["O", 0.7436, 0.0098, 0.751], ["Be", 0.6421, 0.689, 0.2824], ["O", 0.693, 0.2019, 0.6979], ["Be", 0.2507, 0.8945, 0.1946], ["Be", 0.3837, 0.6362, 0.0918], ["Ga", 0.7399, 0.9164, 0.1925], ["Be", 0.2317, 0.9983, 0.9615], ["O", 0.9358, 0.7353, 0.5472], ["O", 0.2284, 0.0006, 0.2844], ["O", 0.9081, 0.6038, 0.2919], ["Be", 0.6206, 0.5165, 0.8445], ["O", 0.1252, 0.5665, 0.6827], ["O", 0.0835, 0.2954, 0.103], ["O", 0.9911, 0.1347, 0.7496], ["Be", 0.2392, 0.6225, 0.7153], ["Be", 0.2457, 0.3469, 0.8835], ["O", 0.8622, 0.8093, 0.8256], ["Be", 0.4035, 0.7564, 0.2967], ["Be", 0.8437, 0.6713, 0.1927], ["Be", 0.6994, 0.0806, 0.6397], ["O", 0.662, 0.6367, 0.4179], ["Ga", 0.0139, 0.0582, 0.6143], ["O", 0.1581, 0.9881, 0.8463], ["Be", 0.9743, 0.4907, 0.2422], ["O", 0.2315, 0.8924, 0.0509], ["Ga", 0.1709, 0.1553, 0.2088], ["Ga", 0.981, 0.6337, 0.4296], ["Be", 0.1682, 0.9178, 0.7308], ["Be", 0.9436, 0.3226, 0.1353], ["Be", 0.5396, 0.0901, 0.2109], ["O", 0.0271, 0.1249, 0.2776], ["O", 0.1382, 0.2627, 0.8724], ["O", 0.0393, 0.7585, 0.0396], ["Be", 0.5385, 0.2812, 0.1786], ["O", 0.2459, 0.6526, 0.0623], ["Ga", 0.183, 0.2389, 0.4891], ["O", 0.0296, 0.4947, 0.4944], ["O", 0.1505, 0.6396, 0.3894], ["O", 0.6742, 0.5381, 0.974], ["O", 0.0519, 0.9015, 0.661], ["O", 0.5924, 0.965, 0.1498], ["O", 0.9518, 0.3696, 0.751], ["Ga", 0.189, 0.5401, 0.5264], ["Be", 0.7583, 0.1672, 0.2694], ["Be", 0.8043, 0.0655, 0.4297], ["O", 0.6183, 0.1981, 0.2692], ["Be", 0.6281, 0.3202, 0.7107], ["Be", 0.0142, 0.617, 0.0408], ["Ga", 0.3819, 0.1559, 0.0054], ["O", 0.7462, 0.7585, 0.2218], ["Be", 0.5761, 0.7353, 0.4512], ["Ga", 0.8525, 0.71, 0.6843], ["O", 0.2837, 0.9145, 0.6618], ["O", 0.8317, 0.2043, 0.1437], ["O", 0.5716, 0.6518, 0.7735], ["Be", 0.1814, 0.7797, 0.3663], ["O", 0.2951, 0.6544, 0.5956], ["Be", 0.568, 0.3032, 0.3696], ["O", 0.7826, 0.0259, 0.2958], ["O", 0.3858, 0.2923, 0.9259], ["O", 0.0116, 0.1065, 0.9784], ["O", 0.2221, 0.1273, 0.0505], ["O", 0.3841, 0.0066, 0.9411], ["O", 0.8665, 0.6422, 0.0563], ["O", 0.3918, 0.8594, 0.1907], ["O", 0.4509, 0.5086, 0.0836], ["Be", 0.0144, 0.8451, 0.5436], ["Be", 0.2081, 0.5783, 0.9453], ["O", 0.2906, 0.3909, 0.759], ["Ga", 0.5299, 0.0748, 0.4562], ["Ga", 0.9793, 0.3633, 0.572], ["O", 0.0234, 0.2559, 0.4588], ["O", 0.6792, 0.0478, 0.5114], ["O", 0.8653, 0.5645, 0.7389], ["O", 0.0813, 0.8546, 0.4255], ["Be", 0.4224, 0.3765, 0.7884], ["Be", 0.9526, 0.2449, 0.3435], ["Be", 0.0489, 0.2643, 0.7656], ["Be", 0.8114, 0.4325, 0.7063]]}, "run_times": ["r²SCAN and HSE06 on the channel's crystal in our DFT code (4 atoms): 11 s on 16 vCPUs (Intel Xeon).", "melt, quench and vibrations of the glass with PET-MAD, 6 runs (142 atoms): 1,276 to 2,958 s each on 4 vCPUs (AMD EPYC, Intel Xeon).", "r²SCAN relaxation of the glass in our DFT code, 6 runs (142 atoms): 144 to 453 s each on 16 vCPUs (AMD EPYC).", "levels of the glass in our DFT code, once with HSE06 and twice with dielectric-dependent PBE0, 6 runs (142 atoms): 230 to 778 s each on 16 vCPUs (AMD EPYC, Intel Xeon).", "melt and quench of the insulator on the channel with PET-MAD, 10 runs (321 atoms): 664 to 4,198 s each on 16 vCPUs (AMD EPYC, Intel Xeon).", "r²SCAN relaxation of the stack in our DFT code, 10 runs (411 atoms): 294 to 459 s each on 16 vCPUs (AMD EPYC, Intel Xeon)."]}